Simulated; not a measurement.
{"formula": "BiNb3O9", "space_group": "P2_1/m", "property": "vacancy", "of": {"defect": "Bi vacancy", "charge": 0}, "method": {"name": "r²SCAN supercell, relaxed in a fixed cell", "program": "dft", "known_error": "In 25 pure metals the vacancy's energy was 0.3 eV from the measured one on average and up to 1.1 eV off, and five vacancies other than O's in compounds with a gap were 0.2 to 1.1 eV too low; no alloy or metallic compound was checked, and of magnetic compounds only two oxides, whose O vacancies were 0.3 and 0.9 eV too high."}, "notes": ["Only the neutral defect was calculated, though in a crystal with a gap a charged one may cost less.", "The values leave out spin–orbit coupling."], "structure": {"cell": {"a": 5.379, "b": 7.533, "c": 8.259, "beta": 92.17}, "sites": [["Bi", "2e", 0.0384, 0.25, 0.4396], ["Nb", "2a", 0, 0, 0], ["Nb", "4f", 0.4756, 0.0073, 0.701], ["O", "2e", 0.0887, 0.25, 0.9833], ["O", "2e", 0.3471, 0.25, 0.6593], ["O", "2e", 0.4348, 0.25, 0.3108], ["O", "4f", 0.1556, 0.5569, 0.7885], ["O", "4f", 0.2651, 0.5386, 0.4662], ["O", "4f", 0.3201, 0.552, 0.1214]], "relaxed_in": "r²SCAN", "starting_structure": "a calculated one from the Alexandria database"}, "values": {"formation_energy_with_its_atom_put_in_its_element_eV": null, "element_as": null, "change_of_net_moment_muB": null}, "ground_state": {"method": "r²SCAN", "program": "dft", "energy_above_hull_meV_per_atom": 13, "magnetic_order": "none"}, "notes_on_the_results": {"notes": ["Its energy isn't settled. The crystal itself has a lower form, into which the defect lets it relax. With the atom put back, the supercell of 104 atoms relaxes to 4 meV per atom under the crystal, or 0.46 eV in all. There Nb has moved furthest, by 0.23 Å, and to within 0.1 Å the space group is P2_1. In a supercell of 104 atoms that repeats every 11.2 Å, the calculation gave 6.59 eV for the vacancy, against rhombohedral Bi (space group R-3m). The vacancy is set against the supercell relaxed without it, which lies 0.46 eV under the undistorted crystal. The cell's net moment changed by 1.00 μB. A lone vacancy's energy in this crystal may be very different, so nothing here counts as a value. A learned potential (PET-OMat) gave DFT its first guess. Eight further starting structures for DFT had a new bond between two of the vacancy's anions, or one anion moved into the empty site. One of the second kind gave the lowest form. Its lead over the other forms may include the crystal's own gain.", "The remaining notes are on the crystal's structure and ground state.", "Without spin–orbit coupling, a wide gap in r²SCAN of an oxide of Bi is typically within about 10% of the measured edge of absorption."]}, "run_times": {"this_property": ["The learned potential PET-OMat, relaxations of a supercell with a vacancy (103 atoms, 1 defect position): 88 s on 16 vCPUs (AMD EPYC).", "r²SCAN relaxation in a fixed cell, 21 runs (9 k-points): from 2.3 min (103 atoms, spin-polarised, 6 steps) to 6.5 min (103 atoms, 17 steps) on 16 vCPUs, summing to 79 min.", "r²SCAN single point, 26 runs: from 66 s to 3.3 min (both of those: 103 atoms, 9 k-points, spin-polarised) on 16 vCPUs (Intel Xeon), summing to 51 min.", "r²SCAN single point, 2 runs (26 atoms): 19 s (36 k-points) and 24 s (48 k-points) on 4 vCPUs (Intel Xeon).", "Together these used 35 vCPU-hours.", "Its runs, timed or not, include those on the perfect crystal, but not any shared ones behind its element's energy."]}}